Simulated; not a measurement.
{"formula": "Rb2TeS", "space_group": "Pnma", "property": "refractive index and optical absorption", "method": {"name": "r²SCAN+rVV10 by independent particles, moved to HSE06's gap, without excitons, local fields, phonons or spin–orbit coupling", "program": "dft", "known_error": "In our tests on 54 crystals with direct gaps over 1.2 eV, it missed the refractive index measured below the gap by 3% on average, while Abbe numbers were about a quarter too high, and absorption near the edge was often only half the measured."}, "notes": ["Local fields, which are strong in a molecule or a molecular ion, would lower the index most along its bonds, and can halve the birefringence. If p, d or f levels of Te form a band edge, spin–orbit coupling mixes them, which can brighten a weak or forbidden transition, though not one that parity forbids.", "The onsets share the error of HSE06's gap. In our tests on 150 semiconductors to which it gave 1 to 4 eV, HSE06 missed the measured gap by 0.3 eV on average, and was up to about 1 eV too narrow in ionic ones.", "Coordinates of k are in the reciprocal axes of the conventional cell.", "The remaining notes are on the crystal's structure and ground state.", "The gap in r²SCAN+rVV10 is typically 20 to 30% too narrow, by our tests."], "caution": "Some of these results are doubtful; see the notes after them.", "structure": {"cell": {"a": 9.154, "b": 9.547, "c": 6.529}, "sites": [["Rb", "8d", 0.1201, 0.0524, 0.2314], ["Te", "4c", 0.1336, 0.25, 0.7222], ["S", "4c", 0.3595, 0.25, 0.49]], "relaxed_in": "r²SCAN+rVV10", "starting_structure": "a calculated one from the Alexandria database"}, "values": {"refractive_index_at_long_wavelengths": 2.16, "electronic_permittivity": 4.67, "refractive_index_at_589_nm": 2.34, "refractive_index_at_589_nm_by_polarisation": {"along a": 2.69, "along b": 1.99, "along c": 2.29}, "birefringence_at_long_wavelengths": 0.493, "birefringence_at_589_nm": 0.704, "abbe_number": null, "onset_of_direct_absorption_at_1_per_μm_eV": 2.99, "onset_above_band_gap_eV": 0.29, "onset_of_direct_absorption_at_10_per_μm_eV": 3.2, "direct_absorption_at_589_nm_per_μm": 0, "efficiency_of_an_ideal_solar_cell_0.5_μm_thick_by_direct_absorption_percent": 4.5}, "ground_state": {"method": "r²SCAN+rVV10", "program": "dft", "energy_above_hull_meV_per_atom": 2, "magnetic_order": "none"}, "notes_on_the_results": {"notes": ["Every transition is moved up by 0.58 eV, which makes the least direct gap 2.73 eV, as in HSE06. The band gap in HSE06 is 2.70 eV, and without phonons nothing is absorbed between the two.", "The transition across r²SCAN+rVV10's least direct gap, at a point near k = (0, 0, 0.2), is forbidden or nearly so: its Kane energy 2|p|²/m is under 0.01 eV. The first transition at that point whose mean Kane energy is 1 eV or more lies 0.67 eV higher.", "The polarisations' onsets lie close together: their spread, from where one reaches 1 per μm to where all do, is 0.07 eV.", "Up to 10 eV, the mean ε₂, smoothed by 0.1 eV, has peaks of 8.3 at 3.5 eV, 6.1 at 4.6 eV, 6.5 at 5.3 eV and 6.1 at 6.6 eV.", "The mean index rises by 0.1853 from 656 to 486 nm, for an Abbe number of 7.2, which doesn't count, since the crystal absorbs at or near those wavelengths.", "Sunlight (AM1.5G) offers 4.0 mA/cm² above the band gap of 2.70 eV, of which a film 500 nm thick on a mirror, with no reflection at its front, absorbs 2.0. With only the radiative loss of a perfect absorber with that gap, a film's efficiency would be 4.5%.", "Spin–orbit coupling, which is left out, narrows the least direct gap by 0.06 eV, and may move the onsets by as much."]}, "run_times": {"this_property": ["HSE06 single point with band energies (16 atoms, 16 k-points, bands at 4 k-points): 15 s on 32 vCPUs (AMD EPYC).", "r²SCAN+rVV10 single point with independent-particle optics (16 atoms, 45 k-points, 177 bands, k·p interpolation between the k-points): 1.9 min on 4 vCPUs (Intel Xeon).", "r²SCAN+rVV10 single point with independent-particle optics (16 atoms, 45 k-points, 1 k-point for the optics, 33 empty bands): 59 s on 4 vCPUs (Intel Xeon).", "Together these used 19 vCPU-minutes."]}}